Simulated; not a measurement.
{"formula": "YRhAu2", "space_group": "I4/mmm", "property": "Bader charges", "method": {"name": "r²SCAN, with Bader's analysis of the density", "program": "our DFT code", "known_error": "In our tests on over 100 crystals, our DFT code's and VASP's mean charges of an element differed by 0.01 e in the median, and by about 0.3 e at most, in perchlorates, where our DFT code's match a calculation with all the electrons."}, "notes": ["A Bader charge is not an oxidation state: in a salt it's usually smaller, and in an alloy it also counts how the atoms share the space.", "Our own script averages the atoms' charges, and gives any maximum of the density on a bond between two like atoms of a non-metal or metalloid to those atoms.", "Electrons between the atoms, as in an electride, count as an atom's unless the density has a maximum there.", "The values leave out spin–orbit coupling."], "structure": {"cell": {"a": 4.008, "c": 9.047}, "sites": [["Y", "2a", 0, 0, 0], ["Rh", "2b", 0, 0, 0.5], ["Au", "4d", 0, 0.5, 0.25]], "relaxed_in": "r²SCAN", "starting_structure": "a calculated one from the Alexandria database"}, "values": {"mean_charges_e": {"Y": 1.74, "Rh": -0.6, "Au": -0.57}, "mean_basin_volumes_Å3": {"Y": 13.2, "Rh": 19.0, "Au": 20.2}}, "ground_state": {"method": "r²SCAN", "program": "our DFT code", "energy_above_hull_meV_per_atom": 20, "magnetic_order": "none"}, "run_times": {"this_property": ["Our DFT code, r²SCAN single point with Bader charges (4 atoms, 3,200 k-points): 16 s on 4 vCPUs (AMD EPYC)."]}}